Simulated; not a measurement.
{"series": "Fluorite oxides with 2 uncompensated anion vacancies, in a cell of 32 formula units, as a (001) film at -2% strain", "what_changes": "the host", "about": "These values are gathered from the members' own records, and the series may have further members that aren't given here. A pair of members is compared in the methods that have both. The methods disagree on it if two put it in opposite orders, each by more than any stated margin, and it's otherwise too close to tell if one is within that margin. Signs are counted likewise. A percentage is null where the mean size is within the margin. Agreement between methods doesn't show that they're right.", "quantities": [{"quantity": "the monoclinic (P2₁/c) phase's energy over that of the polar phase in the film's named orientation, in meV per formula unit", "methods_and_checks": ["DFT, from structures that the learned potential PET-MAD proposed. Each semilocal functional has its own relaxations, and any other method is a single point on those of r²SCAN+rVV10. A film is a bulk cell, strained from its own composition's stress-free polar phase. This phase takes its lowest orientation on that plane in r²SCAN+rVV10, while the polar one that it's set against isn't turned. The other methods mostly keep that orientation, which needn't be their lowest. The nearest checks against measurements follow, for r²SCAN+rVV10. The tetragonal phase's energy over the monoclinic's at 0 K, against the heats of that change in hot HfO2 and ZrO2: 28% too high on 2 values (mark 30%); the change is 98% off. This missed our marks. Whether the dopants with which one lab found a high remanent polarisation (Y, La, Sr, Ba, Nd, Sm and Er) favour polar over monoclinic HfO2, at 6.25%, more than those with a low one (Al, Ga, In, Mg, Co and Ni): 42 of 42 pairs go the right way. This met our marks. The order within either group wasn't tested. Which way HfO2's phases move with more Y, Sr, Ba, Mg or Ce, against experiment: 5 of 6 go the right way. This met our marks. The wrong one is Mg's."], "members": [{"member": "Hf0.5Zr0.5O2", "r²SCAN+rVV10": -23.2, "r²SCAN": -38.0, "PBEsol": -35.6, "LDA": -24.3, "HSE06": -43.2}, {"member": "HfO2", "r²SCAN+rVV10": -28.8, "r²SCAN": -45.0, "PBEsol": -43.6, "LDA": -34.1, "HSE06": -49.1}, {"member": "ZrO2", "r²SCAN+rVV10": -20.6, "r²SCAN": -35.6, "PBEsol": -34.9, "LDA": -22.7, "HSE06": -43.4}], "agreement": {"margin": 2.0, "all methods": {"on_each_member's_sign": {"agree": 3, "disagree": 0}, "on_each_pair's_order": {"agree": 2, "disagree": 0, "too_close_to_tell": 1}}, "r²SCAN against r²SCAN+rVV10": {"on_each_member's_sign": {"agree": 3, "disagree": 0}, "on_each_pair's_order": {"agree": 3, "disagree": 0}, "mean_difference": -15.3, "mean_absolute_difference_as_percent_of_the_mean_size": 63.4, "mean_absolute_difference_in_changes_between_members_as_percent_of_their_mean_size": 17.1}, "PBEsol against r²SCAN+rVV10": {"on_each_member's_sign": {"agree": 3, "disagree": 0}, "on_each_pair's_order": {"agree": 2, "disagree": 0, "too_close_to_tell": 1}, "mean_difference": -13.8, "mean_absolute_difference_as_percent_of_the_mean_size": 57.2, "mean_absolute_difference_in_changes_between_members_as_percent_of_their_mean_size": 29.3}, "LDA against r²SCAN+rVV10": {"on_each_member's_sign": {"agree": 3, "disagree": 0}, "on_each_pair's_order": {"agree": 2, "disagree": 0, "too_close_to_tell": 1}, "mean_difference": -2.83, "mean_absolute_difference_as_percent_of_the_mean_size": 11.7, "mean_absolute_difference_in_changes_between_members_as_percent_of_their_mean_size": 51.2}, "HSE06 against r²SCAN+rVV10": {"on_each_member's_sign": {"agree": 3, "disagree": 0}, "on_each_pair's_order": {"agree": 2, "disagree": 0, "too_close_to_tell": 1}, "mean_difference": -21.0, "mean_absolute_difference_as_percent_of_the_mean_size": 86.9, "mean_absolute_difference_in_changes_between_members_as_percent_of_their_mean_size": 34.1}}}, {"quantity": "the tetragonal (P4₂/nmc) phase's energy over that of the polar phase in the film's named orientation, in meV per formula unit", "methods_and_checks": ["DFT, from structures that the learned potential PET-MAD proposed. Each semilocal functional has its own relaxations, and any other method is a single point on those of r²SCAN+rVV10. A film is a bulk cell, strained from its own composition's stress-free polar phase. This phase takes its lowest orientation on that plane in r²SCAN+rVV10, while the polar one that it's set against isn't turned. The other methods mostly keep that orientation, which needn't be their lowest. The nearest checks against measurements follow, for r²SCAN+rVV10. The tetragonal phase's energy over the monoclinic's at 0 K, against the heats of that change in hot HfO2 and ZrO2: 28% too high on 2 values (mark 30%); the change is 98% off. This missed our marks. Whether the dopants with which one lab found a high remanent polarisation (Y, La, Sr, Ba, Nd, Sm and Er) favour polar over monoclinic HfO2, at 6.25%, more than those with a low one (Al, Ga, In, Mg, Co and Ni): 42 of 42 pairs go the right way. This met our marks. The order within either group wasn't tested. Which way HfO2's phases move with more Y, Sr, Ba, Mg or Ce, against experiment: 5 of 6 go the right way. This met our marks. The wrong one is Mg's."], "members": [{"member": "Hf0.5Zr0.5O2", "r²SCAN+rVV10": 33.2, "r²SCAN": 35.7, "PBEsol": 32.1, "LDA": 18.9, "HSE06": 31.2}, {"member": "HfO2", "note": "Its own record lists a doubt. Of the Hf and Zr that could have eight bonds in the tetragonal cell, fewer keep them in r²SCAN (33%) than in r²SCAN+rVV10 (100%). So that cell has distorted there, and part of the difference between the functionals is one of structure.", "r²SCAN+rVV10": 66.4, "PBEsol": 61.8, "LDA": 53.7, "HSE06": 53.4}, {"member": "ZrO2", "r²SCAN+rVV10": 5.8, "r²SCAN": 10.8, "PBEsol": 6.0, "LDA": -13.8, "HSE06": 10.4}]}, {"quantity": "the best-oriented polar phase's energy over that of the polar phase in the film's named orientation, in meV per formula unit", "methods_and_checks": ["DFT, from structures that the learned potential PET-MAD proposed. Each semilocal functional has its own relaxations, and any other method is a single point on those of r²SCAN+rVV10. A film is a bulk cell, strained from its own composition's stress-free polar phase. This phase takes its lowest orientation on that plane in r²SCAN+rVV10, while the polar one that it's set against isn't turned. The other methods mostly keep that orientation, which needn't be their lowest. The nearest checks against measurements follow, for r²SCAN+rVV10. The tetragonal phase's energy over the monoclinic's at 0 K, against the heats of that change in hot HfO2 and ZrO2: 28% too high on 2 values (mark 30%); the change is 98% off. This missed our marks. Whether the dopants with which one lab found a high remanent polarisation (Y, La, Sr, Ba, Nd, Sm and Er) favour polar over monoclinic HfO2, at 6.25%, more than those with a low one (Al, Ga, In, Mg, Co and Ni): 42 of 42 pairs go the right way. This met our marks. The order within either group wasn't tested. Which way HfO2's phases move with more Y, Sr, Ba, Mg or Ce, against experiment: 5 of 6 go the right way. This met our marks. The wrong one is Mg's."], "members": [{"member": "Hf0.5Zr0.5O2", "r²SCAN+rVV10": -20.5, "r²SCAN": -20.3, "PBEsol": -19.8, "LDA": -20.7, "HSE06": -24.3}, {"member": "HfO2", "r²SCAN+rVV10": -20.1, "r²SCAN": -19.8, "PBEsol": -19.3, "LDA": -19.9, "HSE06": -31.6}, {"member": "ZrO2", "r²SCAN+rVV10": -19.8, "r²SCAN": -19.5, "PBEsol": -19.2, "LDA": -20.4, "HSE06": -16.6}], "agreement": {"margin": 2.0, "all methods": {"on_each_member's_sign": {"agree": 3, "disagree": 0}, "on_each_pair's_order": {"agree": 0, "disagree": 0, "too_close_to_tell": 3}}, "r²SCAN against r²SCAN+rVV10": {"on_each_member's_sign": {"agree": 3, "disagree": 0}, "on_each_pair's_order": {"agree": 0, "disagree": 0, "too_close_to_tell": 3}, "mean_difference": 0.267, "mean_absolute_difference_as_percent_of_the_mean_size": 1.3, "mean_absolute_difference_in_changes_between_members_as_percent_of_their_mean_size": null}, "PBEsol against r²SCAN+rVV10": {"on_each_member's_sign": {"agree": 3, "disagree": 0}, "on_each_pair's_order": {"agree": 0, "disagree": 0, "too_close_to_tell": 3}, "mean_difference": 0.7, "mean_absolute_difference_as_percent_of_the_mean_size": 3.5, "mean_absolute_difference_in_changes_between_members_as_percent_of_their_mean_size": null}, "LDA against r²SCAN+rVV10": {"on_each_member's_sign": {"agree": 3, "disagree": 0}, "on_each_pair's_order": {"agree": 0, "disagree": 0, "too_close_to_tell": 3}, "mean_difference": -0.2, "mean_absolute_difference_as_percent_of_the_mean_size": 1.7, "mean_absolute_difference_in_changes_between_members_as_percent_of_their_mean_size": null}, "HSE06 against r²SCAN+rVV10": {"on_each_member's_sign": {"agree": 3, "disagree": 0}, "on_each_pair's_order": {"agree": 0, "disagree": 0, "too_close_to_tell": 3}, "mean_difference": -4.03, "mean_absolute_difference_as_percent_of_the_mean_size": 30.6, "mean_absolute_difference_in_changes_between_members_as_percent_of_their_mean_size": null}}}, {"quantity": "the polar phase's gap, in eV", "methods_and_checks": ["DFT, from structures that the learned potential PET-MAD proposed. Each semilocal functional has its own relaxations, and any other method is a single point on those of r²SCAN+rVV10. A film is a bulk cell, strained from its own composition's stress-free polar phase. The gap counts a defect's level. The nearest checks against measurements follow. The HSE06 gap, against a film of Hf0.5Zr0.5O2: 6% too high on 1 value (mark 10%). This met our marks."], "members": [{"member": "Hf0.5Zr0.5O2", "r²SCAN+rVV10": 1.79, "r²SCAN": 1.77, "PBEsol": 1.44, "LDA": 1.4, "HSE06": 2.43}, {"member": "HfO2", "r²SCAN+rVV10": 1.66, "r²SCAN": 1.64, "PBEsol": 1.35, "LDA": 1.33, "HSE06": 2.25}, {"member": "ZrO2", "r²SCAN+rVV10": 1.65, "r²SCAN": 1.63, "PBEsol": 1.32, "LDA": 1.28, "HSE06": 2.28}], "agreement": {"margin": 0.03, "all methods": {"on_each_member's_sign": {"agree": 3, "disagree": 0}, "on_each_pair's_order": {"agree": 2, "disagree": 0, "too_close_to_tell": 1}}, "r²SCAN against r²SCAN+rVV10": {"on_each_member's_sign": {"agree": 3, "disagree": 0}, "on_each_pair's_order": {"agree": 2, "disagree": 0, "too_close_to_tell": 1}, "mean_difference": -0.02, "mean_absolute_difference_as_percent_of_the_mean_size": 1.2, "mean_absolute_difference_in_changes_between_members_as_percent_of_their_mean_size": 0.0}, "PBEsol against r²SCAN+rVV10": {"on_each_member's_sign": {"agree": 3, "disagree": 0}, "on_each_pair's_order": {"agree": 2, "disagree": 0, "too_close_to_tell": 1}, "mean_difference": -0.33, "mean_absolute_difference_as_percent_of_the_mean_size": 19.4, "mean_absolute_difference_in_changes_between_members_as_percent_of_their_mean_size": 28.6}, "LDA against r²SCAN+rVV10": {"on_each_member's_sign": {"agree": 3, "disagree": 0}, "on_each_pair's_order": {"agree": 2, "disagree": 0, "too_close_to_tell": 1}, "mean_difference": -0.363, "mean_absolute_difference_as_percent_of_the_mean_size": 21.4, "mean_absolute_difference_in_changes_between_members_as_percent_of_their_mean_size": 42.9}, "HSE06 against r²SCAN+rVV10": {"on_each_member's_sign": {"agree": 3, "disagree": 0}, "on_each_pair's_order": {"agree": 2, "disagree": 0, "too_close_to_tell": 1}, "mean_difference": 0.62, "mean_absolute_difference_as_percent_of_the_mean_size": 36.5, "mean_absolute_difference_in_changes_between_members_as_percent_of_their_mean_size": 35.7}}}, {"quantity": "the barrier to uniform reversal by the tetragonal structure, in meV per formula unit", "methods_and_checks": ["DFT, from structures that the learned potential PET-MAD proposed. Each semilocal functional has its own relaxations, and any other method is a single point on those of r²SCAN+rVV10. A film is a bulk cell, strained from its own composition's stress-free polar phase. A barrier is its top over the starting state, so it leaves out the larger climb from any lower structure on the way. Barriers have no measured values. The nearest checks against measurements follow, for r²SCAN+rVV10. The steepest slope of a uniform reversal's energy against its polarisation, on the route where it's least, against the coercive fields along c of (111) HfO2 films with Ce, Y or Zr: 7.7 times as large on 5 values (mark 50%). This missed our marks. Films switch by nuclei and moving walls."], "members": [{"member": "Hf0.5Zr0.5O2", "r²SCAN+rVV10": 65.1, "r²SCAN": 63.8, "PBEsol": 61.1, "LDA": 57.6, "HSE06": 58.6}, {"member": "HfO2", "r²SCAN+rVV10": 82.1, "r²SCAN": 80.9, "PBEsol": 76.2, "LDA": 73.8, "HSE06": 73.6}, {"member": "ZrO2", "r²SCAN+rVV10": 44.1, "r²SCAN": 42.6, "PBEsol": 42.7, "LDA": 38.6, "HSE06": 39.8}], "agreement": {"margin": 2.0, "all methods": {"on_each_member's_sign": {"agree": 3, "disagree": 0}, "on_each_pair's_order": {"agree": 3, "disagree": 0}}, "r²SCAN against r²SCAN+rVV10": {"on_each_member's_sign": {"agree": 3, "disagree": 0}, "on_each_pair's_order": {"agree": 3, "disagree": 0}, "mean_difference": -1.33, "mean_absolute_difference_as_percent_of_the_mean_size": 2.1, "mean_absolute_difference_in_changes_between_members_as_percent_of_their_mean_size": 0.8}, "PBEsol against r²SCAN+rVV10": {"on_each_member's_sign": {"agree": 3, "disagree": 0}, "on_each_pair's_order": {"agree": 3, "disagree": 0}, "mean_difference": -3.77, "mean_absolute_difference_as_percent_of_the_mean_size": 5.9, "mean_absolute_difference_in_changes_between_members_as_percent_of_their_mean_size": 11.8}, "LDA against r²SCAN+rVV10": {"on_each_member's_sign": {"agree": 3, "disagree": 0}, "on_each_pair's_order": {"agree": 3, "disagree": 0}, "mean_difference": -7.1, "mean_absolute_difference_as_percent_of_the_mean_size": 11.1, "mean_absolute_difference_in_changes_between_members_as_percent_of_their_mean_size": 7.4}, "HSE06 against r²SCAN+rVV10": {"on_each_member's_sign": {"agree": 3, "disagree": 0}, "on_each_pair's_order": {"agree": 3, "disagree": 0}, "mean_difference": -6.43, "mean_absolute_difference_as_percent_of_the_mean_size": 10.1, "mean_absolute_difference_in_changes_between_members_as_percent_of_their_mean_size": 11.1}}}, {"quantity": "the barrier to uniform reversal across the cation planes, in meV per formula unit", "methods_and_checks": ["DFT, from structures that the learned potential PET-MAD proposed. Each semilocal functional has its own relaxations, and any other method is a single point on those of r²SCAN+rVV10. A film is a bulk cell, strained from its own composition's stress-free polar phase. A barrier is its top over the starting state, so it leaves out the larger climb from any lower structure on the way. Barriers have no measured values. The nearest checks against measurements follow, for r²SCAN+rVV10. The steepest slope of a uniform reversal's energy against its polarisation, on the route where it's least, against the coercive fields along c of (111) HfO2 films with Ce, Y or Zr: 7.7 times as large on 5 values (mark 50%). This missed our marks. Films switch by nuclei and moving walls."], "members": [{"member": "Hf0.5Zr0.5O2", "r²SCAN+rVV10": 118.3, "r²SCAN": 131.2, "PBEsol": 118.2, "LDA": 114.0, "HSE06": 145.5}, {"member": "HfO2", "r²SCAN+rVV10": 135.2, "r²SCAN": 148.2, "PBEsol": 133.2, "LDA": 129.1, "HSE06": 157.8}, {"member": "ZrO2", "r²SCAN+rVV10": 102.4, "r²SCAN": 115.5, "PBEsol": 103.7, "LDA": 99.4, "HSE06": 133.7}], "agreement": {"margin": 2.0, "all methods": {"on_each_member's_sign": {"agree": 3, "disagree": 0}, "on_each_pair's_order": {"agree": 3, "disagree": 0}}, "r²SCAN against r²SCAN+rVV10": {"on_each_member's_sign": {"agree": 3, "disagree": 0}, "on_each_pair's_order": {"agree": 3, "disagree": 0}, "mean_difference": 13.0, "mean_absolute_difference_as_percent_of_the_mean_size": 11.0, "mean_absolute_difference_in_changes_between_members_as_percent_of_their_mean_size": 0.6}, "PBEsol against r²SCAN+rVV10": {"on_each_member's_sign": {"agree": 3, "disagree": 0}, "on_each_pair's_order": {"agree": 3, "disagree": 0}, "mean_difference": -0.267, "mean_absolute_difference_as_percent_of_the_mean_size": 1.0, "mean_absolute_difference_in_changes_between_members_as_percent_of_their_mean_size": 10.1}, "LDA against r²SCAN+rVV10": {"on_each_member's_sign": {"agree": 3, "disagree": 0}, "on_each_pair's_order": {"agree": 3, "disagree": 0}, "mean_difference": -4.47, "mean_absolute_difference_as_percent_of_the_mean_size": 3.8, "mean_absolute_difference_in_changes_between_members_as_percent_of_their_mean_size": 9.5}, "HSE06 against r²SCAN+rVV10": {"on_each_member's_sign": {"agree": 3, "disagree": 0}, "on_each_pair's_order": {"agree": 3, "disagree": 0}, "mean_difference": 27.0, "mean_absolute_difference_as_percent_of_the_mean_size": 22.8, "mean_absolute_difference_in_changes_between_members_as_percent_of_their_mean_size": 26.5}}}, {"quantity": "the barrier on the lowest free path found, in meV per formula unit", "methods_and_checks": ["DFT, from structures that the learned potential PET-MAD proposed. Each semilocal functional has its own relaxations, and any other method is a single point on those of r²SCAN+rVV10. A film is a bulk cell, strained from its own composition's stress-free polar phase. A barrier is its top over the starting state, so it leaves out the larger climb from any lower structure on the way. On a free path the rows of atoms needn't reverse in step, so its barrier depends on the cell's size. The main method is r²SCAN+rVV10. The other methods have only the saddle that is highest in the main one. Barriers have no measured values. The nearest checks against measurements follow, for r²SCAN+rVV10. The steepest slope of a uniform reversal's energy against its polarisation, on the route where it's least, against the coercive fields along c of (111) HfO2 films with Ce, Y or Zr: 7.7 times as large on 5 values (mark 50%). This missed our marks. Films switch by nuclei and moving walls."], "members": [{"member": "Hf0.5Zr0.5O2", "r²SCAN+rVV10": 31.5, "r²SCAN": 32.9, "PBEsol": 30.7, "LDA": 32.1, "HSE06": 36.0}, {"member": "HfO2", "r²SCAN+rVV10": 33.8, "r²SCAN": 34.7, "PBEsol": 32.3, "LDA": 33.7, "HSE06": 36.8}, {"member": "ZrO2", "note": "Its own record lists a doubt. In PET-MAD the free path passes through a structure 31 meV per formula unit below both polar states. The barrier that is given counts from the start, and the climb out of that structure is larger.", "r²SCAN+rVV10": 29.5, "r²SCAN": 29.8, "PBEsol": 27.4, "LDA": 30.5, "HSE06": 33.3}], "agreement": {"margin": 2.0, "all methods": {"on_each_member's_sign": {"agree": 3, "disagree": 0}, "on_each_pair's_order": {"agree": 1, "disagree": 0, "too_close_to_tell": 2}}, "r²SCAN against r²SCAN+rVV10": {"on_each_member's_sign": {"agree": 3, "disagree": 0}, "on_each_pair's_order": {"agree": 1, "disagree": 0, "too_close_to_tell": 2}, "mean_difference": 0.867, "mean_absolute_difference_as_percent_of_the_mean_size": 2.7, "mean_absolute_difference_in_changes_between_members_as_percent_of_their_mean_size": 25.6}, "PBEsol against r²SCAN+rVV10": {"on_each_member's_sign": {"agree": 3, "disagree": 0}, "on_each_pair's_order": {"agree": 1, "disagree": 0, "too_close_to_tell": 2}, "mean_difference": -1.47, "mean_absolute_difference_as_percent_of_the_mean_size": 4.6, "mean_absolute_difference_in_changes_between_members_as_percent_of_their_mean_size": 30.2}, "LDA against r²SCAN+rVV10": {"on_each_member's_sign": {"agree": 3, "disagree": 0}, "on_each_pair's_order": {"agree": 1, "disagree": 0, "too_close_to_tell": 2}, "mean_difference": 0.5, "mean_absolute_difference_as_percent_of_the_mean_size": 1.8, "mean_absolute_difference_in_changes_between_members_as_percent_of_their_mean_size": 25.6}, "HSE06 against r²SCAN+rVV10": {"on_each_member's_sign": {"agree": 3, "disagree": 0}, "on_each_pair's_order": {"agree": 1, "disagree": 0, "too_close_to_tell": 2}, "mean_difference": 3.77, "mean_absolute_difference_as_percent_of_the_mean_size": 11.9, "mean_absolute_difference_in_changes_between_members_as_percent_of_their_mean_size": 34.9}}}, {"quantity": "the polarisation that reverses by the tetragonal structure, in μC/cm²", "methods_and_checks": ["DFT, from structures that the learned potential PET-MAD proposed. Each semilocal functional has its own relaxations, and any other method is a single point on those of r²SCAN+rVV10. A film is a bulk cell, strained from its own composition's stress-free polar phase. The nearest checks against measurements follow, for r²SCAN+rVV10. The polarisation by the tetragonal route, against spontaneous ones inferred from Y-doped HfO2 films: 12% off on 3 values (mark 20%). This met our marks. That polarisation, against √3 times the remanent one of (111) HfO2 films with Ce, Y or Zr: 2.1 times as large on 5 values (mark 20%); the changes are 46% off; 2 of 2 go the right way. This missed our marks. A remanent value counts only the part of a film that is polar and switches."], "members": [{"member": "Hf0.5Zr0.5O2", "r²SCAN+rVV10": 61.6, "r²SCAN": 59.9, "PBEsol": 62.0, "LDA": 63.7}, {"member": "HfO2", "r²SCAN+rVV10": 60.9, "r²SCAN": 59.3, "PBEsol": 61.2, "LDA": 63.2}, {"member": "ZrO2", "r²SCAN+rVV10": 61.8, "r²SCAN": 60.1, "PBEsol": 62.5, "LDA": 63.6}], "agreement": {"margin": 0.3, "all methods": {"on_each_member's_sign": {"agree": 3, "disagree": 0}, "on_each_pair's_order": {"agree": 2, "disagree": 0, "too_close_to_tell": 1}}, "r²SCAN against r²SCAN+rVV10": {"on_each_member's_sign": {"agree": 3, "disagree": 0}, "on_each_pair's_order": {"agree": 2, "disagree": 0, "too_close_to_tell": 1}, "mean_difference": -1.67, "mean_absolute_difference_as_percent_of_the_mean_size": 2.7, "mean_absolute_difference_in_changes_between_members_as_percent_of_their_mean_size": 11.1}, "PBEsol against r²SCAN+rVV10": {"on_each_member's_sign": {"agree": 3, "disagree": 0}, "on_each_pair's_order": {"agree": 2, "disagree": 0, "too_close_to_tell": 1}, "mean_difference": 0.467, "mean_absolute_difference_as_percent_of_the_mean_size": 0.8, "mean_absolute_difference_in_changes_between_members_as_percent_of_their_mean_size": 44.4}, "LDA against r²SCAN+rVV10": {"on_each_member's_sign": {"agree": 3, "disagree": 0}, "on_each_pair's_order": {"agree": 2, "disagree": 0, "too_close_to_tell": 1}, "mean_difference": 2.07, "mean_absolute_difference_as_percent_of_the_mean_size": 3.4, "mean_absolute_difference_in_changes_between_members_as_percent_of_their_mean_size": 55.6}}}, {"quantity": "the polarisation that reverses across the cation planes, in μC/cm²", "methods_and_checks": ["DFT, from structures that the learned potential PET-MAD proposed. Each semilocal functional has its own relaxations, and any other method is a single point on those of r²SCAN+rVV10. A film is a bulk cell, strained from its own composition's stress-free polar phase. The nearest checks against measurements follow, for r²SCAN+rVV10. The polarisation by the tetragonal route, against spontaneous ones inferred from Y-doped HfO2 films: 12% off on 3 values (mark 20%). This met our marks. That polarisation, against √3 times the remanent one of (111) HfO2 films with Ce, Y or Zr: 2.1 times as large on 5 values (mark 20%); the changes are 46% off; 2 of 2 go the right way. This missed our marks. A remanent value counts only the part of a film that is polar and switches."], "members": [{"member": "Hf0.5Zr0.5O2", "r²SCAN+rVV10": 64.8, "r²SCAN": 65.9, "PBEsol": 64.7, "LDA": 65.1}, {"member": "HfO2", "r²SCAN+rVV10": 66.3, "r²SCAN": 67.2, "PBEsol": 66.0, "LDA": 66.2}, {"member": "ZrO2", "r²SCAN+rVV10": 63.3, "r²SCAN": 64.5, "PBEsol": 63.4, "LDA": 64.1}], "agreement": {"margin": 0.3, "all methods": {"on_each_member's_sign": {"agree": 3, "disagree": 0}, "on_each_pair's_order": {"agree": 3, "disagree": 0}}, "r²SCAN against r²SCAN+rVV10": {"on_each_member's_sign": {"agree": 3, "disagree": 0}, "on_each_pair's_order": {"agree": 3, "disagree": 0}, "mean_difference": 1.07, "mean_absolute_difference_as_percent_of_the_mean_size": 1.6, "mean_absolute_difference_in_changes_between_members_as_percent_of_their_mean_size": 10.0}, "PBEsol against r²SCAN+rVV10": {"on_each_member's_sign": {"agree": 3, "disagree": 0}, "on_each_pair's_order": {"agree": 3, "disagree": 0}, "mean_difference": -0.1, "mean_absolute_difference_as_percent_of_the_mean_size": 0.3, "mean_absolute_difference_in_changes_between_members_as_percent_of_their_mean_size": 13.3}, "LDA against r²SCAN+rVV10": {"on_each_member's_sign": {"agree": 3, "disagree": 0}, "on_each_pair's_order": {"agree": 3, "disagree": 0}, "mean_difference": 0.333, "mean_absolute_difference_as_percent_of_the_mean_size": 0.6, "mean_absolute_difference_in_changes_between_members_as_percent_of_their_mean_size": 30.0}}}]}